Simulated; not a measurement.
{"formula": "GeS", "space_group": "Pnma", "property": "point defect", "of": {"defect": "S vacancy"}, "method": {"name": "r²SCAN+rVV10 supercell at one k-point, searched from several starting structures in PBEsol, corrected for its size, and set against HSE06's band edges", "program": "VASP 6.6.1, with our DFT code for the band edges and the permittivity, and pydefect 0.10.1 for the correction", "known_error": "Seven anion vacancies' levels were 0.6 eV from measured ones on average; formation energies were 0.5 eV off for Schottky and Frenkel pairs, nearly all in halides, and a like calculation of neutral oxygen vacancies was 0.8 eV off."}, "notes": ["Charges from +2 to −2 were calculated, in a supercell of 48 atoms whose images lie 9.6 Å apart. There, at one mean-value k-point, away from Γ, VASP relaxed 15 defect structures with PBEsol, and then, with r²SCAN+rVV10, the best at each charge that the defect held. A relaxation stops, often at its first step in the second functional, once it is predicted to gain under 4 meV more in the first or 8 meV in the second, and that gain is counted. One that runs out of steps may have up to 50 meV left. The size correction (after Kumagai and Oba) uses a static permittivity of 16 to 20 by axis.", "The remaining notes are on the crystal's structure and ground state.", "The gap in r²SCAN+rVV10 is typically 20 to 30% too narrow, by our tests."], "caution": "Some of these results are doubtful; see the notes after them.", "values": {"host_band_gap_eV": 1.69, "stable_charges": [2, 1, 0, -1, -2], "further_charges_may_be_stable": true, "transition_levels": [{"charges": "+2/+1", "above_valence_band_eV": 0.36, "below_conduction_band_eV": 1.33}, {"charges": "+1/0", "above_valence_band_eV": 0.5, "below_conduction_band_eV": 1.19}, {"charges": "0/-1", "above_valence_band_eV": 0.99, "below_conduction_band_eV": 0.69}, {"charges": "-1/-2", "above_valence_band_eV": 1.16, "below_conduction_band_eV": 0.53}], "formation_energy_with_fermi_level_at_valence_band_top_eV": {"+2": 0.98, "+1": 1.33, "0": 1.83, "-1": 2.83, "-2": 3.98}, "formation_energy_with_fermi_level_in_mid_gap_eV": 1.83, "growth_for_these_energies": {"favours_the_defect": "most", "chemical_potentials_from_elements_at_0_K_eV": {"S": -0.6}, "in_equilibrium_with": ["the phases into which the crystal would decompose, in its place", "elemental Ge"]}, "unpaired_electrons": {"+2": 0, "+1": 1, "0": 0, "-1": 1, "-2": 0}, "capture_of_a_carrier": {"charge_before": -1, "captures": "hole", "zero_phonon_line_eV": 0.99, "relaxation_energy_eV": 0.46, "mean_phonon_energy_meV": 14, "huang_rhys_factor": 32.4, "classical_barrier_to_nonradiative_capture_eV": 0.15, "emission_peak_if_radiative_eV": 0.53, "emission_width_at_300_K_eV": 0.37}}, "structure": {"cell": {"a": 10.573, "b": 3.605, "c": 4.424}, "sites": [["Ge", "4c", 0.1244, 0.25, 0.1302], ["S", "4c", 0.3476, 0.25, 0.9902]], "relaxed_in": "r²SCAN+rVV10", "starting_structure": "a measured one from the Crystallography Open Database"}, "ground_state": {"method": "r²SCAN+rVV10", "program": "our DFT code", "energy_above_hull_meV_per_atom": 20, "magnetic_order": "none"}, "notes_on_the_results": {"notes": ["Aligned by the mean electrostatic potential, HSE06's valence-band top lies 0.20 eV below r²SCAN+rVV10's, and its conduction-band bottom 0.21 eV above r²SCAN+rVV10's, whose gap is 1.28 eV with the supercell's settings. Unless it is said below, a deep level stays put while those edges move, so its depth changes by that edge's shift.", "At a charge of +2, its 3 nearest Ge (at first 2.43 Å away) move by 0.4 to 0.7 Å outwards. At a charge of +1, with one unpaired electron and 61% of the atoms' spin on two Ge, its 3 nearest Ge (at first 2.43 Å away) move by up to 0.7 Å outwards and 0.3 Å inwards. At a charge of 0, one Ge atom nearby moves 1.5 Å towards the site, and then has 2 S at 2.35 to 2.46 Å and 2 Ge at 2.62 to 2.86 Å. At a charge of −1, with one unpaired electron and 40% of the atoms' spin on one Ge, one Ge atom nearby moves 1.7 Å towards the site, and then has 1 S at 2.43 Å and 2 Ge at 2.55 to 2.63 Å. At a charge of −2, one Ge atom nearby moves 1.7 Å towards the site, and then has 1 S at 2.53 Å and 2 Ge at 2.54 to 2.58 Å.", "These energies put the crystal 20 meV per atom above its competing phases of other formulas, which is within the functional's error, so it is taken as level with them, which narrows the chemical potentials' range or fixes them.", "At a charge of −1 the defect can capture a hole from the valence-band top, which frees 0.99 eV. The atoms then move, by 8.6 amu^½ Å in mass-weighted distance, and give 0.46 eV to phonons, so the emission peaks at 0.53 eV. Of that relaxation, 0.06 eV is the correction for the cell's size, mostly for the ions' polarisation beyond it. The motion and its forces are only those within the cell. By the forces that set off that motion, the phonons' mean energy is 14 meV, and so the Huang–Rhys factor is 32. That makes the band 0.19 eV wide at half its height in the cold, and 0.37 eV at 300 K. The two states' parabolas cross 0.15 eV up, which is the classical barrier to capture without light. Any error in HSE06's gap passes into these energies. Stiff modes rule the phonons' mean energy, so the Huang–Rhys factor is a lower bound. In our tests in GaN, this method's emission peaks were 0.15 to 0.9 eV too low.", "With the Fermi level at the conduction-band bottom, Ge on S's site and a distant vacancy of Ge together cost 1.8 eV less, so there this vacancy may turn into such a pair.", "The charges +1 and −1 are stable by 0.08 eV at most, which is within this method's error, so they may not all be stable. Only the nearest neighbours are listed, so longer bonds may be left out."]}, "run_times": {"this_property": ["Our DFT code, r²SCAN single point, 2 runs (8 atoms): 4 s (60 k-points) and 7 s (240 k-points) on 4 vCPUs (AMD EPYC).", "Our DFT code, r²SCAN single point with band energies, 3 runs (8 atoms): from 4 s (60 k-points, bands at 14 k-points) to 10 s (60 k-points, bands at 100 k-points) on 4 vCPUs (AMD EPYC), summing to 21 s.", "Our DFT code, HSE06 single point with band energies (8 atoms, 96 k-points, bands at 3 k-points): 56 s on 16 vCPUs (AMD EPYC).", "Our DFT code, r²SCAN DFPT Γ-point phonons, permittivity and Born charges with their ground state (8 atoms, 120 k-points, 576-point k-mesh for the density and further k-points of its own for the field's response): 55 s on 16 vCPUs (AMD EPYC).", "pydefect, finite-size charge corrections, 16 runs: 2 to 3 s each on 4 vCPUs, summing to 38 s.", "Its runs, timed or not, include those on the perfect crystal, and any on an element, but not those behind its hull of competing phases."]}}